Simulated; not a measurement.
{"formula": "MgMnRhCu", "space_group": "I-4m2", "property": "magnetic ground state among collinear orders", "method": {"name": "r²SCAN", "program": "dft", "known_error": "On metals of V to Ni other than oxides and halides in our tests, it told rightly whether a magnet has a net moment or is an antiferromagnet in 82 of 96, made strong magnets' net moments 14% too large on average, and gave moments to 13 of 22 that have no magnetic order. Its competing phases and elements may have used any of our builds. Put on one zero, their energies agreed within 0.13 meV per atom in nine of ten, but about one magnetic run in fifty ended in another state."}, "notes": ["The moments are spins alone, and a site's is that within a sphere whose radius is about 0.4 of its atom's shortest bond.", "Plain r²SCAN's moments in the antiferromagnetic metals that we tested were about right where the measured ones are large, but 1 to 2 μB too high where those are about 2 μB or less. Plain r²SCAN also gives moments, small or large, to many metals that have no magnetic order."], "caution": "Some of these results are doubtful; see the notes after them.", "structure": {"cell": {"a": 4.079, "c": 6.776}, "sites": [["Mg", "2a", 0, 0, 0], ["Mn", "2b", 0, 0, 0.5], ["Rh", "2c", 0, 0.5, 0.25], ["Cu", "2d", 0, 0.5, 0.75]], "relaxed_in": "r²SCAN", "starting_structure": "a calculated one from the Alexandria database"}, "values": {"magnetic_order": "antiferromagnetic", "kind_of_order_is_decided_in_this_method": true, "net_moment_μB_per_formula_unit": 0.0, "site_moments_μB": {"Mg": [0.04, -0.04], "Mn": [3.93, -3.93]}, "list_of_orders": [{"order": "the ground state's order (spins opposed in 2/3 of the Mn–Mn pairs at 4.32 Å and none at 6.10 Å)", "energy_meV_per_magnetic_atom": -30}, {"order": "spins opposed in 2/3 of the Mn–Mn pairs at 4.32 Å and 1/3 at 6.10 Å", "energy_meV_per_magnetic_atom": -26}, {"order": "spins opposed in half of the Mn–Mn pairs at 4.32 Å and all at 6.10 Å", "energy_meV_per_magnetic_atom": -23}, {"order": "spins opposed in 7/12 of the Mn–Mn pairs at 4.32 Å and half at 6.10 Å", "energy_meV_per_magnetic_atom": -15.6}, {"order": "parallel spins", "energy_meV_per_magnetic_atom": 0}]}, "ground_state": {"method": "r²SCAN", "program": "dft", "energy_above_hull_meV_per_atom": 39}, "notes_on_the_results": {"notes": ["By their coarse meshes of k-points, the list's energies can be several meV off.", "The crystal's relaxation began in space group F-43m with 4 atoms in the primitive cell, and didn't keep that symmetry.", "Spins are parallel out to 4.08 Å, and opposed in all of the Mn–Mn pairs at 4.45 Å and in none at 5.77 Å. The spins form alternating (001) layers, 3.4 Å apart. In the usual cubic axes of the undistorted crystal, they are (100) layers.", "This is the lowest state found from six collinear starts. The list's distances and energies, per Mn, are from rougher runs with fewer k-points, on the structure relaxed from parallel spins. With the two compared states relaxed and with the full k-points, this state lies 96 meV per Mn below parallel spins.", "This order ends lower than in the list, after a relaxation that strains the crystal by up to 10.5%."]}}